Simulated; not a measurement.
{"material": "amorphous Si₅₂Al₂₈B₂₀ oxide", "nominal_atomic_percent": {"Al": 10.14, "B": 7.25, "O": 63.77, "Si": 18.84}, "how_its_cells_were_made": "The learned potential PET-MAD-S 1.6 cooled 6 melts of about 101 atoms (starting temperature 4200 to 4500 K) at 110 to 120 K/ps, with its pressure corrected to DFT's, to 45% of their starting temperature, and then to 300 K in a few ps. VASP, in r²SCAN+rVV10 without spin, then relaxed each glass's atoms and volume at 0 K. Springs kept the hot anions from pairing. So fast a quench leaves more disorder than a real glass has, and the composition may really crystallise or unmix.", "cell": "Number 5 of 6. One cell's values scatter about the glass's.", "atoms_in_the_cell": {"Al": 10, "B": 8, "O": 65, "Si": 19}, "structure": {"method": "A learned potential's quench, last relaxed in r²SCAN+rVV10 by our DFT code.", "cubic_cell_side_angstrom": 11.12, "positions_angstrom": {"Al": [[9.12, 0.21, 1.31], [0.07, 1.53, 0.08], [9.54, 8.31, 8.7], [9.72, 0.39, 9.05], [5.58, 10.35, 9.93], [4.87, 9.29, 1.89], [7.77, 7.21, 4.5], [2.05, 10.15, 0.94], [3.6, 2.46, 5.66], [7.06, 2.86, 2.29]], "B": [[8.22, 2.24, 7.34], [2.62, 9.58, 5.67], [0.95, 1.31, 8.31], [10.66, 4.42, 0.06], [7.04, 9.76, 1.2], [1.53, 4.19, 6.74], [8.11, 3.94, 9.13], [3.88, 4.68, 7.47]], "O": [[3.75, 7.13, 10.6], [8.82, 0.17, 3.34], [9.71, 0.55, 10.83], [5.16, 1.91, 6.12], [8.29, 5.24, 9.46], [6.39, 6.29, 4.85], [8.86, 6.64, 2.95], [5.99, 6.34, 9.61], [6.65, 0.07, 4.94], [1.48, 3.63, 3.07], [7.83, 4.35, 2.12], [10.8, 5.2, 3.94], [5.98, 9.4, 0.38], [10.67, 0.89, 1.95], [7.8, 2.16, 6.04], [9.22, 6.82, 5.39], [6.49, 2.35, 3.77], [0.05, 0.21, 4.63], [10.01, 5.34, 0.88], [10.4, 6.92, 8.26], [7.65, 6.49, 0.59], [4.86, 7.72, 2.58], [3.97, 10.92, 10.16], [3.7, 2.39, 10.31], [5.88, 2.61, 0.77], [1.92, 9.09, 10.7], [3.77, 5.13, 8.73], [2.23, 7.38, 2.66], [5.56, 9.58, 8.4], [0.9, 9.64, 2.15], [4.61, 4.7, 0.0], [8.11, 7.89, 9.51], [8.33, 9.81, 0.99], [2.89, 3.73, 6.95], [3.62, 5.31, 2.51], [0.41, 1.21, 7.06], [2.27, 1.14, 8.58], [1.48, 6.76, 9.56], [10.02, 9.9, 8.59], [10.95, 3.19, 0.5], [10.99, 4.78, 9.89], [7.92, 1.6, 1.27], [2.35, 9.19, 4.4], [4.82, 4.99, 6.58], [6.49, 10.15, 2.48], [8.58, 1.18, 8.05], [3.88, 9.55, 6.19], [3.52, 2.9, 1.72], [0.02, 7.88, 3.91], [10.31, 2.57, 3.95], [3.55, 10.28, 1.75], [6.66, 0.58, 10.21], [1.0, 5.07, 7.58], [8.26, 3.54, 7.86], [0.05, 1.54, 9.3], [5.2, 7.49, 6.89], [0.91, 3.68, 5.66], [7.78, 3.06, 10.15], [3.79, 3.49, 4.32], [1.73, 0.7, 0.09], [2.4, 1.27, 5.34], [1.59, 10.12, 6.41], [3.17, 8.39, 8.4], [3.79, 6.64, 4.77], [7.81, 8.91, 4.31]], "Si": [[2.93, 0.97, 10.07], [5.07, 6.38, 5.73], [7.11, 1.88, 10.97], [0.31, 3.75, 4.15], [3.09, 3.85, 2.97], [1.14, 0.44, 5.83], [7.48, 10.37, 3.87], [3.66, 6.79, 3.13], [8.59, 5.65, 1.6], [4.36, 3.18, 0.41], [0.35, 5.9, 8.83], [2.54, 7.93, 9.82], [4.48, 8.81, 7.51], [1.34, 8.59, 3.27], [10.15, 6.64, 4.11], [10.32, 1.0, 3.54], [6.48, 1.68, 5.24], [4.53, 5.85, 10.01], [7.52, 6.52, 10.08]]}}, "density": {"method": "The volume that VASP's r²SCAN+rVV10 gave after the learned potential's quench.", "known_error": "It was 4% from the measured density (root mean square) in 45 oxide glasses and dense films.", "g_per_cm3": 2.33}, "thermal_conductivity": {"method": "Calculated by the harmonic theory of Allen and Feldman, in r²SCAN+rVV10 without spin, by our plane-wave PAW DFT code. That relaxed the cell's atoms again at its volume, to 0.003 eV/Å, and found its force constants by perturbation theory, at 500 eV and Γ. They were interpolated to 4×4×4 wavevectors, with the long-ranged forces of the Born charges. A mode's diffusivity sums its couplings to the others by the heat flux, and we gave that sum's delta function a Gaussian's standard deviation of 1.5 meV, which is four spacings of the lower half of the modes. The modes have Bose–Einstein statistics, and the structure is frozen at every temperature. Anharmonicity, the long free paths of sound waves, any electrons' heat and a film's interfaces are left out.", "known_error": "It usually reads low, and it failed its check on films. For about 55 bulk oxide glasses at room temperature, it gave a median 0.8 of the measured value, and 0.65 to 1.1 for eight in ten. About a quarter of those were measured as diffusivities, which we multiplied by our own heat capacities. For 19 oxide and nitride films the median was 0.8 too, but that range was 0.5 to 1.6, and it predicted the changes between one laboratory's films no better than assuming none. In–Zn and In–Ga–Zn oxides read 0.45 to 0.75, and no oxide of Hf or Zr could be checked. Other temperatures are nearly unchecked, and the cold values can be much lower still, as Si₃N₄'s was at 100 K.", "at_300_k_w_per_m_k": 0.866, "along_x_y_and_z_at_300_k_w_per_m_k": [0.889, 0.876, 0.832], "by_temperature_w_per_m_k": {"100 K": 0.433, "150 K": 0.598, "200 K": 0.715, "250 K": 0.801, "300 K": 0.866, "400 K": 0.954, "500 K": 1.01, "600 K": 1.05}}, "dielectric_response": {"method": "Perturbation theory in r²SCAN+rVV10 by our DFT code, on a shifted 2×2×2 mesh, with the ions' part from the harmonic modes at Γ. One soft mode can dominate that part in a cell.", "known_error": "These weren't themselves checked against measurements. In 356 oxide cells both constants were a median 2% above those of a method in VASP, whose static constant erred by about 25% against measured oxides. That one was 1.6 to 1.8 times too high for five of nine films with much La or Zr, and only 0.4 to 0.6 of the four highest measured constants, those of Nb₂O₅, SrTa₂O₆, LaLuO₃ and a bismuth borate.", "electronic_dielectric_constant": 2.29, "static_dielectric_constant": 4.5, "mean_born_charges_e": {"Al": 2.67, "B": 2.19, "O": -1.63, "Si": 3.25}}, "run_times": ["r²SCAN+rVV10 relaxation, perturbation theory with a field and Allen–Feldman sums in our DFT code (102 atoms): 416 s on 16 vCPUs (AMD EPYC)."]}